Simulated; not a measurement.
{"formula": "Ag3RuO4", "space_group": "P4_122", "property": "magnetocrystalline anisotropy and orbital moments", "method": {"name": "r²SCAN with spin–orbit coupling, in the projected form, by second variation, without the spins' canting", "program": "dft", "known_error": "On insulators with first-row d³ or high-spin d⁵ ions in our tests, it missed the measured anisotropy by up to 0.35 meV per magnetic atom. On eight of those in the DFT code, second variation missed by up to 0.13 meV, which was half of that crystal's measured value, and gave the wrong sign for one with a tiny anisotropy. r²SCAN has no unique form for spins that can tilt. On 60 random magnets with small cells, in the DFT code but with older PAW data and coarser k-meshes, the spin–orbit part in its multicollinear form, which we trust less, differed from the projected form's by a median of 21%, and had the other sign for 6."}, "notes": ["With 4d and 5d ions we have set three insulators against measurements, whose sizes are uncertain by a factor of two or three. For SrRu₂O₆ and NaOsO₃ r²SCAN gave the measured easy axis, but a smaller size, by up to about five times, or fifteen with canting left out. For (NH₄)₂ReF₆, with rubidium standing in for its ammonium, it gave about twice the size that a powder's susceptibility suggests, and the other sign.", "The anisotropy is for 0 K, and includes the dipolar energy. We haven't tested the orbital moments against measurements.", "An element's sites are numbered as they come in the structure.", "The remaining notes are on the crystal's structure and ground state.", "r²SCAN can choose the wrong magnetic order, or give one to a crystal that really has none."], "caution": "The crystal's structure or ground state is in some doubt; see the notes after the results.", "values": {"anisotropy_constant_MJ_per_m3": -1.11, "anisotropy_energy_meV_per_magnetic_atom": -0.74, "easy_plane_at_right_angles_to": "c", "direction_is_clear_of_the_known_error": true, "orbital_moments_μB": {"spins along c": {"Ag3": 0.002, "Ru": -0.005, "O1": 0.007, "O2": 0.005}, "spins along a": {"Ag3": 0.002, "Ru": -0.004, "O1": 0.0, "O2": 0.007}}}, "structure": {"cell": {"a": 7.138, "c": 8.384}, "sites": [["Ag", "4a", 0, 0.1888, 0], ["Ag", "4a", 0, 0.743, 0], ["Ag", "4b", 0.5, 0.7996, 0], ["Ru", "4b", 0.5, 0.2844, 0], ["O", "8d", 0.0967, 0.3077, 0.7369], ["O", "8d", 0.3063, 0.486, 0.9829]], "relaxed_in": "r²SCAN", "starting_structure": "a measured one from the Crystallography Open Database"}, "ground_state": {"method": "r²SCAN", "program": "dft", "energy_above_hull_meV_per_atom": 16, "magnetic_order": "antiferromagnetic"}, "notes_on_the_results": {"notes": ["In the calculated order, spins are parallel out to 5.20 Å, and opposed in all of the Ru–Ru pairs at 5.84 Å and in all at 6.17 Å. The real crystal's pattern can be another.", "Spin–orbit coupling is added to the collinear state by second variation. In r²SCAN the spin moments within atomic spheres are Ru ±1.45, O1 ±0.14, O2 ±0.17 μB. Without spin–orbit coupling, and on a rough k-mesh, the gap is about 0.7 eV.", "The spins lie in the plane at right angles to c. Along c they cost 0.74 meV per magnetic atom more, so K = −1.11 MJ/m³.", "In meV per magnetic atom, the energy along a less that along c is made of −0.76 from spin–orbit coupling in second variation and +0.02 from the dipolar fields between the atoms (without a sample's shape). Half the change in each element's spin–orbit energy is Ag −0.36, Ru −0.42, O +0.00. That splits what two elements cause together equally between them, and would add up to the first part if second order were exact.", "Orbital moments are means over a site's atoms, projected on orthogonalised (Löwdin) atomic orbitals, in second variation, and positive where parallel to the atom's spin.", "The dipolar part is summed over the spin density of the run without spin–orbit coupling. It leaves out each atom's field on itself, taking an atom to be all the points that lie nearest to it.", "In its projected form, r²SCAN sees the spin density only along the direction that is being tested, so a tilt of the spins away from that direction has no exchange field. Symmetry lets the spins cant when they lie along some of these directions. The projected form leaves out the energy of that canting, which can exceed the whole anisotropy, and reverse its sign. Second variation in the multicollinear form, which includes canting but can also give an ion a false anisotropy, above all one of spin ½, would make the whole energy along a less that along c −0.74 meV per magnetic atom, in place of −0.74.", "The finest k-mesh has 128 points, with a smearing of 0.05 eV. The directions are compared by their free energies at that smearing. The PAW data and the cutoff, of 594 eV, are the defaults of the DFT code.", "The remaining notes are on the crystal's structure and ground state.", "Without a U, the gap in r²SCAN of a compound with moments on an open d shell can be several times too narrow.", "The ground state leaves out spin–orbit coupling, which is strong on Ru, and can change or remove the moments, and with them the order and any gap."]}, "run_times": {"this_property": ["r²SCAN single point (64 atoms, 16 k-points, spin-polarised): 28 s on 16 vCPUs (Intel Xeon).", "NumPy and SciPy, dipolar sum over the spin density: 40 s on 16 vCPUs (Intel Xeon).", "r²SCAN single point with force-theorem magnetic anisotropy, continued from the converged state, 3 runs (64 atoms, 16 k-points, spin-polarised): from 85 s to 7.0 min (128-point k-mesh for the non-self-consistent bands) on 16 vCPUs (Intel Xeon), summing to 13 min.", "Together these used 3.8 vCPU-hours."]}}